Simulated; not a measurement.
{"formula": "Rb2BaMo2O8", "space_group": "R-3m", "property": "large polarons", "method": {"name": "r²SCAN, by Fröhlich's model and Feynman's solution of it, from the band masses, the Born charges and the vibrations at Γ", "program": "dft", "known_error": "In our tests on six simple semiconductors and halides, the electrons' coupling lay within 20% of the value that follows from measurements in five (listed by Devreese, arXiv:cond-mat/0004497) and was half of it in CuCl (whose measured phonon we took from memory), and holes, edges of d or f bands and compounds of Pb, Bi or Po weren't tested."}, "notes": ["Masses are in electron masses, at the polar phonons' energy from each band edge, and α is the Fröhlich coupling. The model leaves out short-range forces, which can trap a carrier whatever its α.", "Here k is in the reciprocal vectors of the cell that is given.", "The remaining notes are on the crystal's structure and ground state.", "In a wide-gap oxide of Ti, V, Nb, Ta, Mo or W, the gap in r²SCAN is typically 0 to 15% below the measured edge of absorption, by our tests."], "caution": "Some of these results are doubtful; see the notes after them.", "values": {"electron_frohlich_coupling": null, "electron_polaron_binding_meV": null, "electron_polaron_mass_m_e": null, "hole_frohlich_coupling": null, "hole_polaron_binding_meV": null, "hole_polaron_mass_m_e": null, "mean_longitudinal_polar_phonon_meV": null}, "structure": {"cell": {"a": 6.072, "c": 22.213}, "sites": [["Rb", "6c", 0, 0, 0.1965], ["Ba", "3a", 0, 0, 0], ["Mo", "6c", 0, 0, 0.4013], ["O", "6c", 0, 0, 0.3221], ["O", "18h", 0.1597, 0.8403, 0.5733]], "relaxed_in": "r²SCAN", "starting_structure": "a calculated one from the Materials Cloud three-dimensional crystals database, as copied in the data set Massive Atomic Diversity"}, "ground_state": {"method": "r²SCAN", "program": "dft", "energy_above_hull_meV_per_atom": 0, "magnetic_order": "none"}, "notes_on_the_results": {"notes": ["A vibration at Γ is imaginary, at 40i cm⁻¹, so the crystal would distort. That vibration's kinetic energy is 51% O and 43% Ba.", "ε∞ is 2.93. What follows is for the undistorted crystal, and leaves out any vibration that stays imaginary with the long wave's own field. By the others, 1/ε∞ − 1/ε₀, as a mean over directions, is 0.212. The longitudinal polar modes that screen most lie between 11 and 112 meV. One mean stands for them only roughly. Of all this, only ε∞ counts as a value.", "Electrons, at the zone-boundary point k = (0.5, 0, 0.5): the conductivity mass is 2.5, and α uses ⟨√m⟩² = 2.6. Summed over the polar modes, α is 7.76, and with a mean phonon of 31 meV the length √(ħ/2mω) is 6.9 Å. The polaron is bound by 286 meV, and its mass is 86. The polaron's binding and mass are unsure, since so strongly coupled a carrier may well trap itself and hop, which a large polaron's model doesn't describe. None of these numbers for the electrons counts as a value, since the crystal would distort.", "Holes, at Γ: the conductivity mass is 4.8, and α uses ⟨√m⟩² = 5.4. Summed over the polar modes, α is 10.90, and with a mean phonon of 31 meV the length √(ħ/2mω) is 4.8 Å. The polaron is bound by 484 meV, and its mass is 4000. With the band's anisotropy, the coupling is taken to add to the polaron's mass as α = 15.11 would in a round band. By direction and band, the masses run from about 3.2 to 22 or more, so one mass stands for them only roughly. The polaron's binding and mass are unsure, since so strongly coupled a carrier may well trap itself and hop, which a large polaron's model doesn't describe. None of these numbers for the holes counts as a value, since the crystal would distort."]}, "run_times": {"this_property": ["r²SCAN DFPT Γ-point phonons, permittivity and Born charges with their ground state (13 atoms, 49 k-points, further k-points of its own for the field's response): 19 s on 16 vCPUs (AMD EPYC).", "r²SCAN single point with band energies (13 atoms, 49 k-points, bands at 98 k-points): 9 s on 16 vCPUs (AMD EPYC).", "r²SCAN single point with band energies (13 atoms, 49 k-points, bands at 56 k-points): 29 s on 4 vCPUs (Intel Xeon).", "Together these used 9.4 vCPU-minutes."]}}